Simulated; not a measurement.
{"formula": "La2Rh2Cu", "space_group": "Immm", "property": "optical response and colour of a metal", "method": {"name": "r²SCAN", "program": "dft", "known_error": "In our tests on 21 metals, its reflectance near 633 nm missed the measured one by 4 percentage points in the median, but by 19 to 28 in copper, TiN and AuAl₂, and in an earlier test by 38 in VN."}, "notes": ["The spectrum is that of independent particles, without local fields or spin–orbit coupling. The free electrons' damping isn't calculated, but taken as 0.1 eV. The transitions between bands are smeared by 0.1 eV, and their lifetimes, which would smooth peaks and dips, are left out.", "A reflectance is a flat surface's at normal incidence, and the colour is that of its mirror reflection in daylight. They and ε are means over polarisations. The film is free-standing and has that mean ε, and the sunlight is AM1.5G. The sphere is far smaller than the wavelength, and a value for a range is a mean over photon energy. The dip is the lowest clear local minimum from 390 to 750 nm, and its place is only rough.", "r²SCAN puts the filled d bands of Cu too high, so any transitions from them begin too low, in a true metal by some tenths of an eV. r²SCAN misplaces the f levels of La, so the transitions from or to them are unreliable.", "The lowest plasmon is taken as the first energy at which ε₁ rises through zero with an ε₂ under 2, or under 5 if that zero is sharp. The strongest peak of energy loss can lie far higher. Over 8 eV ε₁ often grazes zero, so the plasmon can be many eV wide, and another zero could have counted. Its energy hasn't been tested against measurement."], "structure": {"cell": {"a": 4.337, "b": 5.856, "c": 8.356}, "sites": [["La", "4i", 0, 0, 0.2995], ["Rh", "4g", 0, 0.2486, 0], ["Cu", "2b", 0, 0.5, 0.5]], "relaxed_in": "r²SCAN", "starting_structure": "a guess, made by putting other elements into a known structure and scaling its cell"}, "values": {"unscreened_plasma_energy_of_free_electrons_eV": 3.91, "least_unscreened_plasma_energy_over_polarisations_eV": 3.25, "polarisation_of_plasmon_and_onset": "along a", "lowest_plasmon_eV": 10.0, "interband_onset_eV": null, "reflectance_percent": {"450 nm": 50, "550 nm": 50, "633 nm": 50, "650 nm": 50}, "permittivity_at_633_nm": {"ε1": 5.4, "ε2": 19}, "dip_in_reflectance": {"wavelength_nm": 520, "reflectance_percent": 48}, "interband_ε2": {"0.5 eV": 20, "0.75 eV": 34, "1 eV": 36, "1.25 eV": 23, "1.5 eV": 21, "2 eV": 19, "3 eV": 19, "5 eV": 8.5}, "colour_CIELAB": {"L*": 76, "a*": 1, "b*": 0, "C*": 1}, "sunlight_absorbed_by_an_opaque_piece_percent": 46, "daylight_through_a_10_nm_film_percent": 24, "width_of_hyperbolic_range_eV": 0.0, "absorption_of_a_small_sphere_in_water_um2_per_um3": {"400 to 700 nm": 12, "700 to 1350 nm": 5.5}, "mean_interband_ε2_from_800_to_2500_nm": 28}, "ground_state": {"method": "r²SCAN", "program": "dft", "energy_above_hull_meV_per_atom": 52, "magnetic_order": "none"}, "notes_on_the_results": {"notes": ["The free electrons' plasma energy is 3.91 eV (4.5 along a, 3.3 along b and 3.9 along c). The plasmon is given for light polarised along a, where the crystal conducts best. That polarisation's ε₁ first rises through zero at 0.67 eV, but with an ε₂ of 41 that is too damped to count as a plasmon. The lowest zero that is sharp, or has little loss, is the plasmon at 10.00 eV.", "Up to 8 eV, the mean ε₂ of the transitions between bands has a local peak of 37 at 0.9 eV. For light polarised along a, the ε₂ of the transitions between bands is already over 1 at 0.3 eV, the lowest energy that is looked at, so no onset is given. A clear window, in which it stays under 1 just above the plasmon, is looked for only where the plasmon lies under 5 eV.", "At 633 nm, depending on the polarisation, it reflects 49% along a, 53% along b and 48% along c, a contrast of 5 points.", "The absorption of a small sphere of it in water has no strong, clear peak between 0.5 and 5 eV, but rises to 66 μm² per μm³ by 5 eV. The sphere's plasmon needs ε₁ near −3.5 and a small ε₂.", "From 2.56 eV to 3.54 eV, ε₁ is negative for one polarisation and positive for another, and that is the widest of several such stretches. But to count as hyperbolic it has to be larger in size than ε₂ in both, and no such range is 0.05 eV wide. Within that stretch it comes nearest at 3.04 eV, where ε is −0.44 + 16i along a, −2.7 + 15i along b and 8.5 + 26i along c."]}, "run_times": {"this_property": ["r²SCAN single point with independent-particle optics (5 atoms, 576 k-points, 288-point k-mesh for the optics, 104 bands, k·p interpolation between the k-points): 84 s on 4 vCPUs (AMD EPYC)."]}}